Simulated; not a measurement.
{"formula": "C6H8CuN10O2", "space_group": "P2_1/c", "property": "electric field gradients and quadrupole couplings", "method": {"name": "r²SCAN+rVV10", "program": "dft", "known_error": "In our tests on 74 crystals, none a known magnet or with a U, 83 quadrupole couplings lay typically 10% from the measured ones, but small ones can be far off, and in four salts with nearly degenerate d orbitals Fe's Mössbauer splittings were mostly 1.6 to 3 times too large."}, "notes": ["The gradients are for atoms at rest. Vzz is the tensor's principal value of largest size. A coupling is the size of eQVzz/h, for the isotope's tabulated quadrupole moment Q (Stone, IAEA, INDC(NDS)-0833, 2021). A site's number counts its element's sites in the structure's order.", "The gradients are those of the magnetic state, whose order, uneven filling of the orbitals or slight distortion can give a site a gradient or an asymmetry that the structure's symmetry forbids. Where it makes a site's atoms differ, the largest is given. An NQR line leaves out the hyperfine field of that order, which would split it.", "Our tests had no ²H, and no ¹⁴N in a molecule. Where water or a CH₃, NH₃ or NH₄ group turns, a measured coupling is an average, and can be far smaller.", "The remaining notes are on the crystal's structure and ground state.", "r²SCAN binds monovalent Cu in oxides too weakly against divalent Cu and the metal, by about 0.1 eV for each Cu atom in our test against measurement. So it makes Cu₂O unstable against CuO and Cu, though the real one is stable.", "Without a U, the gap in r²SCAN+rVV10 of a compound with moments on an open d shell can be several times too narrow.", "r²SCAN+rVV10 can choose the wrong magnetic order, or give one to a crystal that really has none."], "caution": "The crystal's structure or ground state is in some doubt; see the notes after the results.", "structure": {"cell": {"a": 6.991, "b": 8.934, "c": 9.418, "beta": 123.29}, "sites": [["Cu", "2a", 0, 0, 0], ["C", "4e", 0.2942, 0.1948, 0.9506], ["C", "4e", 0.2837, 0.5186, 0.1333], ["C", "4e", 0.4958, 0.0396, 0.2008], ["O", "4e", 0.3317, 0.5462, 0.657], ["N", "4e", 0.0523, 0.7197, 0.7571], ["N", "4e", 0.0767, 0.1911, 0.2205], ["N", "4e", 0.0822, 0.1455, 0.8897], ["N", "4e", 0.2968, 0.204, 0.3485], ["N", "4e", 0.4871, 0.1529, 0.1028], ["H", "4e", 0.1605, 0.6054, 0.1094], ["H", "4e", 0.2141, 0.0912, 0.6312], ["H", "4e", 0.3187, 0.5212, 0.0339], ["H", "4e", 0.3675, 0.7159, 0.3546]], "relaxed_in": "r²SCAN+rVV10", "starting_structure": "a measured one from the Crystallography Open Database"}, "values": {"sites": {"Cu": {"Vzz_1e21_V_per_m2": -14.1, "asymmetry": 0.21, "Vzz_axis": "at 89° to its shortest bond (to N)", "isotope": "63Cu", "quadrupole_coupling_size_MHz": 75.2, "highest_NQR_line_MHz": 37.9}, "C1": {"Vzz_1e21_V_per_m2": -0.99, "asymmetry": 0.13}, "C2": {"Vzz_1e21_V_per_m2": 1.22, "asymmetry": 0.36}, "C3": {"Vzz_1e21_V_per_m2": 3.85, "asymmetry": 0.72}, "O": {"Vzz_1e21_V_per_m2": -12.1, "asymmetry": 0.71, "isotope": "17O", "quadrupole_coupling_size_MHz": 7.49, "highest_NQR_line_MHz": 2.08}, "N1": {"Vzz_1e21_V_per_m2": -8.2, "asymmetry": 0.77, "isotope": "14N", "quadrupole_coupling_size_MHz": 4.05, "highest_NQR_line_MHz": 3.82}, "N2": {"Vzz_1e21_V_per_m2": -8.39, "asymmetry": 0.55, "isotope": "14N", "quadrupole_coupling_size_MHz": 4.15, "highest_NQR_line_MHz": 3.68}, "N3": {"Vzz_1e21_V_per_m2": 5.84, "asymmetry": 0.54, "isotope": "14N", "quadrupole_coupling_size_MHz": 2.89, "highest_NQR_line_MHz": 2.56}, "N4": {"Vzz_1e21_V_per_m2": -8.14, "asymmetry": 0.59, "isotope": "14N", "quadrupole_coupling_size_MHz": 4.02, "highest_NQR_line_MHz": 3.61}, "N5": {"Vzz_1e21_V_per_m2": -6.66, "asymmetry": 0.56, "isotope": "14N", "quadrupole_coupling_size_MHz": 3.29, "highest_NQR_line_MHz": 2.93}, "H1": {"Vzz_1e21_V_per_m2": 2.84, "asymmetry": 0.07, "isotope": "2H", "quadrupole_coupling_size_MHz": 0.196, "highest_NQR_line_MHz": 0.15}, "H2": {"Vzz_1e21_V_per_m2": 2.79, "asymmetry": 0.03, "isotope": "2H", "quadrupole_coupling_size_MHz": 0.193, "highest_NQR_line_MHz": 0.146}, "H3": {"Vzz_1e21_V_per_m2": 2.75, "asymmetry": 0.03, "isotope": "2H", "quadrupole_coupling_size_MHz": 0.19, "highest_NQR_line_MHz": 0.144}, "H4": {"Vzz_1e21_V_per_m2": 2.73, "asymmetry": 0.23, "isotope": "2H", "quadrupole_coupling_size_MHz": 0.189, "highest_NQR_line_MHz": 0.152}}}, "ground_state": {"method": "r²SCAN+rVV10", "program": "dft", "energy_above_hull_meV_per_atom": 230, "magnetic_order": "ferromagnetic", "kind_of_order_is_decided_in_this_method": false}, "notes_on_the_results": {"notes": ["By Löwdin's projections, Cu's d orbitals hold 9.28 electrons, and dxy + dx²−y² − (dxz + dyz)/2 − dz² is −0.60, with z along the axis of Vzz. These counts move charge from anions to cations, so they compare only between sites with like neighbours, and to about 0.03 electron. A positive imbalance makes Vzz more positive, but uneven p orbitals, which aren't counted, often outweigh it.", "The remaining notes are on the crystal's structure and ground state.", "The magnetic order is undecided, since the lowest states are too close to rank with confidence."]}, "run_times": {"this_property": ["r²SCAN+rVV10 single point with electric field gradients (54 atoms, 96 k-points, spin-polarised): 2.0 min on 16 vCPUs (Intel Xeon).", "r²SCAN+rVV10 single point (54 atoms, 96 k-points, spin-polarised): 83 s on 16 vCPUs (AMD EPYC).", "Together these used 55 vCPU-minutes."]}}